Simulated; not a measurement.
{"formula": "Y2MoO6", "space_group": "I4_1/acd", "property": "spin–orbit splittings at the band edges", "method": {"name": "r²SCAN with spin–orbit coupling", "program": "dft", "known_error": "In our tests on 11 semiconductors with no atom heavier than tellurium, r²SCAN's split-off energies were typically 5% under the measured ones (in Carrier and Wei, arXiv:cond-mat/0403409), while its gaps are usually too narrow, and its spin splittings have had only one test against measurement (Sakano et al., arXiv:1205.3005)."}, "notes": ["The bands, and so the gap, were made self-consistent with spin–orbit coupling, with no atom moved.", "The crystal has an inversion, which with time reversal keeps every level twofold, so no band's spins are split.", "Coordinates of k are in the reciprocal axes of the conventional cell.", "The remaining notes are on the crystal's structure and ground state.", "The gap in r²SCAN is typically 20 to 30% too narrow, by our tests."], "caution": "The crystal's structure or ground state is in some doubt; see the notes after the results.", "structure": {"origin_choice": 2, "cell": {"a": 5.474, "c": 30.93}, "sites": [["Y", "16d", 0, 0.25, 0.0366], ["Mo", "8a", 0, 0.25, 0.375], ["O", "16e", 0.2424, 0, 0.25], ["O", "32g", 0.1738, 0.0716, 0.8377]], "relaxed_in": "r²SCAN", "starting_structure": "a guess, made by putting other elements into another crystal's structure, and relaxing or resizing it with learned potentials"}, "values": {"r²SCAN_gap_without_the_coupling_eV": 2.72, "r²SCAN_gap_with_the_coupling_eV": 2.72, "valence_top_at": "near k = (0.5, 0, 0.17)", "conduction_bottom_at": "near k = (0, 0, 0.67)", "valence_spin_splitting_meV": 0, "valence_spin_splitting_coefficient_α_eV_Å": 0, "conduction_spin_splitting_meV": 0, "conduction_spin_splitting_coefficient_α_eV_Å": 0}, "ground_state": {"method": "r²SCAN", "program": "dft", "energy_above_hull_meV_per_atom": 18, "magnetic_order": "none"}, "notes_on_the_results": {"notes": ["Without the coupling, neither edge is a threefold level that lies clear of the other bands, so no split-off energy is given.", "The remaining notes are on the crystal's structure and ground state.", "The crystal lies 18 meV per atom above another structure of this formula, a measured one (COD 1533443) in space group C2/c."]}, "run_times": {"this_property": ["r²SCAN+SOC single point with band energies (36 atoms, 25 k-points, with a search for the band edges over many further k-points): 25 s on 16 vCPUs (AMD EPYC)."]}}